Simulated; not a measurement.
{"series": "Binding of L, with a charge of −1, to give Zn(II) with 1 × L, at a net charge of +1", "what_changes": "the ligand L", "about": "These values are gathered from the members' own records, and the series may have further members that aren't given here. A pair of members is compared in the methods that have both. The methods disagree on it if two put it in opposite orders, each by more than any stated margin, and it's otherwise too close to tell if one is within that margin. Signs are counted likewise. A percentage is null where the mean size is within the margin. Agreement between methods doesn't show that they're right.", "quantities": [{"quantity": "log₁₀ K of binding, with 12 outer waters", "methods_and_checks": ["Single points in def2-TZVPD and SMD water, with any CCSD(T) in a local approximation (DLPNO) and near its basis limit, on B3LYP-D4's structures and vibrations of the lowest forms that a learned potential proposed, at 25 °C. Any CCSD(T) has ωB97M-V's outer waters. All methods share their arrangements, which scatter by about 6 kJ/mol a solute, so small differences between members may be chance. Against 553 binding constants that were measured, or follow from measured constants, ωB97M-V's values with 12 outer waters were 2.5 powers of ten off on average (50% of their mean size), with a mean error of +1.8. The other methods' average misses were: PBE0-D3(BJ) 3.3, r²SCAN-D4 2.9, CCSD(T) 2.5 (on 131). Between like-charged cases that differ only in the ion or the ligand, the 2741 changes were off by 67% of their measured mean size, and 92% of the 1754 of a power of ten or more had the right sign. Within one oxidation state, the 2708 changes were off by 67% of their measured mean size, and 92% of the 1736 of a power of ten or more had the right sign. The check of ωB97M-V, whose marks were 2 powers of ten, 50% and 85%, was missed."], "members": [{"member": "1,2,3-triazole, as C₂H₂N₃⁻", "note": "[Zn(H₂O)₆]²⁺ + C₂H₂N₃⁻ ⇌ [Zn(C₂H₂N₃)(H₂O)₅]⁺ + H₂O.", "ωB97M-V": 5.1, "PBE0-D3(BJ)": 5.7, "r²SCAN-D4": 5.1, "CCSD(T)": 4.7}, {"member": "1,2,4-triazole, as C₂H₂N₃⁻", "note": "[Zn(H₂O)₆]²⁺ + C₂H₂N₃⁻ ⇌ [Zn(C₂H₂N₃)(H₂O)₅]⁺ + H₂O.", "ωB97M-V": 4.9, "PBE0-D3(BJ)": 5.7, "r²SCAN-D4": 5.2, "CCSD(T)": 4.9}, {"member": "3-amino-1,2,4-triazole, as C₂H₃N₄⁻", "note": "[Zn(H₂O)₆]²⁺ + C₂H₃N₄⁻ ⇌ [Zn(C₂H₃N₄)(H₂O)₅]⁺ + H₂O.", "ωB97M-V": 6.3, "PBE0-D3(BJ)": 5.7, "r²SCAN-D4": 5.6, "CCSD(T)": 6.0}, {"member": "5-aminotetrazolate, as CH₂N₅⁻", "note": "[Zn(H₂O)₆]²⁺ + CH₂N₅⁻ ⇌ [Zn(CH₂N₅)(H₂O)₅]⁺ + H₂O.", "ωB97M-V": 2.3, "PBE0-D3(BJ)": 1.8, "r²SCAN-D4": 1.4, "CCSD(T)": 1.8}, {"member": "L-alaninate, as C₃H₆NO₂⁻", "note": "[Zn(H₂O)₆]²⁺ + C₃H₆NO₂⁻ ⇌ [Zn(C₃H₆NO₂)(H₂O)₄]⁺ + 2 H₂O.", "ωB97M-V": 7.8, "PBE0-D3(BJ)": 8.6, "r²SCAN-D4": 7.1, "CCSD(T)": 8.7}, {"member": "L-histidinate, as C₆H₈N₃O₂⁻", "note": "[Zn(H₂O)₆]²⁺ + C₆H₈N₃O₂⁻ ⇌ [Zn(C₆H₈N₃O₂)(H₂O)₃]⁺ + 3 H₂O.", "ωB97M-V": 11.1, "PBE0-D3(BJ)": 12.0, "r²SCAN-D4": 10.4}, {"member": "L-lactate, as C₃H₅O₃⁻", "note": "[Zn(H₂O)₆]²⁺ + C₃H₅O₃⁻ ⇌ [Zn(C₃H₅O₃)(H₂O)₅]⁺ + H₂O.", "ωB97M-V": 4.0, "PBE0-D3(BJ)": 4.7, "r²SCAN-D4": 4.3, "CCSD(T)": 4.3}, {"member": "L-methioninate, as C₅H₁₀NO₂S⁻", "note": "[Zn(H₂O)₆]²⁺ + C₅H₁₀NO₂S⁻ ⇌ [Zn(C₅H₁₀NO₂S)(H₂O)₃]⁺ + 3 H₂O.", "ωB97M-V": 7.8, "PBE0-D3(BJ)": 9.3, "r²SCAN-D4": 7.0}, {"member": "L-prolinate, as C₅H₈NO₂⁻", "note": "[Zn(H₂O)₆]²⁺ + C₅H₈NO₂⁻ ⇌ [Zn(C₅H₈NO₂)(H₂O)₄]⁺ + 2 H₂O.", "ωB97M-V": 7.8, "PBE0-D3(BJ)": 9.0, "r²SCAN-D4": 7.4}, {"member": "L-serinate, as C₃H₆NO₃⁻", "note": "[Zn(H₂O)₆]²⁺ + C₃H₆NO₃⁻ ⇌ [Zn(C₃H₆NO₃)(H₂O)₄]⁺ + 2 H₂O.", "ωB97M-V": 7.7, "PBE0-D3(BJ)": 9.3, "r²SCAN-D4": 7.9, "CCSD(T)": 8.6}, {"member": "acetate, as C₂H₃O₂⁻", "note": "[Zn(H₂O)₆]²⁺ + C₂H₃O₂⁻ ⇌ [Zn(C₂H₃O₂)(H₂O)₅]⁺ + H₂O.", "ωB97M-V": 2.7, "PBE0-D3(BJ)": 3.0, "r²SCAN-D4": 2.6, "CCSD(T)": 2.9}, {"member": "acetohydroxamate, as C₂H₄NO₂⁻", "note": "[Zn(H₂O)₆]²⁺ + C₂H₄NO₂⁻ ⇌ [Zn(C₂H₄NO₂)(H₂O)₄]⁺ + 2 H₂O.", "ωB97M-V": 7.5, "PBE0-D3(BJ)": 8.2, "r²SCAN-D4": 7.4, "CCSD(T)": 8.3}, {"member": "acetylacetonate, as C₅H₇O₂⁻", "note": "[Zn(H₂O)₆]²⁺ + C₅H₇O₂⁻ ⇌ [Zn(C₅H₇O₂)(H₂O)₄]⁺ + 2 H₂O.", "ωB97M-V": 8.5, "PBE0-D3(BJ)": 9.7, "r²SCAN-D4": 8.7, "CCSD(T)": 8.8}, {"member": "benzimidazole, as C₇H₅N₂⁻", "note": "[Zn(H₂O)₆]²⁺ + C₇H₅N₂⁻ ⇌ [Zn(C₇H₆N₂)(OH)(H₂O)₂]⁺ + 3 H₂O.", "ωB97M-V": 9.6, "PBE0-D3(BJ)": 12.9, "r²SCAN-D4": 9.6, "CCSD(T)": 11.9}, {"member": "benzoate, as C₇H₅O₂⁻", "note": "[Zn(H₂O)₆]²⁺ + C₇H₅O₂⁻ ⇌ [Zn(C₇H₅O₂)(H₂O)₅]⁺ + H₂O.", "ωB97M-V": 4.5, "PBE0-D3(BJ)": 4.5, "r²SCAN-D4": 4.2}, {"member": "benzotriazole, as C₆H₄N₃⁻", "note": "[Zn(H₂O)₆]²⁺ + C₆H₄N₃⁻ ⇌ [Zn(C₆H₄N₃)(H₂O)₅]⁺ + H₂O.", "ωB97M-V": 4.1, "PBE0-D3(BJ)": 4.1, "r²SCAN-D4": 3.9}, {"member": "bicinate, as C₆H₁₂NO₄⁻", "note": "[Zn(H₂O)₆]²⁺ + C₆H₁₂NO₄⁻ ⇌ [Zn(C₆H₁₂NO₄)(H₂O)₂]⁺ + 4 H₂O.", "ωB97M-V": 10.0, "PBE0-D3(BJ)": 12.2, "r²SCAN-D4": 10.5}, {"member": "bromide, as Br⁻", "note": "[Zn(H₂O)₆]²⁺ + Br⁻ ⇌ [ZnBr(H₂O)₅]⁺ + H₂O.", "ωB97M-V": -0.2, "PBE0-D3(BJ)": 0.6, "r²SCAN-D4": -0.4, "CCSD(T)": 0.5}, {"member": "chloride, as Cl⁻", "note": "[Zn(H₂O)₆]²⁺ + Cl⁻ ⇌ [ZnCl(H₂O)₅]⁺ + H₂O.", "ωB97M-V": 0.3, "PBE0-D3(BJ)": 1.0, "r²SCAN-D4": 0.5, "CCSD(T)": 1.2}, {"member": "cyanide, as CN⁻", "note": "[Zn(H₂O)₆]²⁺ + CN⁻ ⇌ [Zn(CN)(H₂O)₅]⁺ + H₂O.", "ωB97M-V": 6.9, "PBE0-D3(BJ)": 7.6, "r²SCAN-D4": 7.4, "CCSD(T)": 7.8}, {"member": "fluoride, as F⁻", "note": "[Zn(H₂O)₆]²⁺ + F⁻ ⇌ [ZnF(H₂O)₅]⁺ + H₂O.", "ωB97M-V": 2.6, "PBE0-D3(BJ)": 2.1, "r²SCAN-D4": 2.5, "CCSD(T)": 4.2}, {"member": "formate, as CHO₂⁻", "note": "[Zn(H₂O)₆]²⁺ + CHO₂⁻ ⇌ [Zn(CHO₂)(H₂O)₅]⁺ + H₂O.", "ωB97M-V": 2.9, "PBE0-D3(BJ)": 2.6, "r²SCAN-D4": 2.9, "CCSD(T)": 3.4}, {"member": "glycinate, as C₂H₄NO₂⁻", "note": "[Zn(H₂O)₆]²⁺ + C₂H₄NO₂⁻ ⇌ [Zn(C₂H₄NO₂)(H₂O)₄]⁺ + 2 H₂O.", "ωB97M-V": 7.5, "PBE0-D3(BJ)": 8.6, "r²SCAN-D4": 7.3, "CCSD(T)": 8.6}, {"member": "glycolate, as C₂H₃O₃⁻", "note": "[Zn(H₂O)₆]²⁺ + C₂H₃O₃⁻ ⇌ [Zn(C₂H₃O₃)(H₂O)₄]⁺ + 2 H₂O.", "ωB97M-V": 6.0, "PBE0-D3(BJ)": 6.8, "r²SCAN-D4": 6.6, "CCSD(T)": 7.2}, {"member": "hypophosphite, as H₂PO₂⁻", "note": "[Zn(H₂O)₆]²⁺ + H₂PO₂⁻ ⇌ [Zn(H₂PO₂)(H₂O)₅]⁺ + H₂O.", "ωB97M-V": 1.4, "PBE0-D3(BJ)": 1.3, "r²SCAN-D4": 1.2, "CCSD(T)": 1.8}, {"member": "imidazole, as C₃H₃N₂⁻", "note": "[Zn(H₂O)₆]²⁺ + C₃H₃N₂⁻ ⇌ [Zn(C₃H₄N₂)(OH)(H₂O)₃]⁺ + 2 H₂O.", "ωB97M-V": 11.7, "PBE0-D3(BJ)": 13.6, "r²SCAN-D4": 12.4, "CCSD(T)": 13.1}, {"member": "iodide, as I⁻", "note": "[Zn(H₂O)₆]²⁺ + I⁻ ⇌ [ZnI(H₂O)₅]⁺ + H₂O.", "ωB97M-V": -0.1, "PBE0-D3(BJ)": 0.2, "r²SCAN-D4": -0.2, "CCSD(T)": 0.0}, {"member": "maltolate, as C₆H₅O₃⁻", "note": "[Zn(H₂O)₆]²⁺ + C₆H₅O₃⁻ ⇌ [Zn(C₆H₅O₃)(H₂O)₄]⁺ + 2 H₂O. Its record lists a doubt.", "ωB97M-V": 8.5, "PBE0-D3(BJ)": 9.4, "r²SCAN-D4": 8.5}, {"member": "methanesulfonate, as CH₃O₃S⁻", "note": "[Zn(H₂O)₆]²⁺ + CH₃O₃S⁻ ⇌ [Zn(CH₃O₃S)(H₂O)₅]⁺ + H₂O.", "ωB97M-V": 1.2, "PBE0-D3(BJ)": 1.1, "r²SCAN-D4": 1.3, "CCSD(T)": 1.3}, {"member": "methanethiolate, as CH₃S⁻", "note": "[Zn(H₂O)₆]²⁺ + CH₃S⁻ ⇌ [Zn(CH₃S)(H₂O)₄]⁺ + 2 H₂O. Its record lists a doubt.", "ωB97M-V": 6.9, "PBE0-D3(BJ)": 9.2, "r²SCAN-D4": 7.4, "CCSD(T)": 8.8}, {"member": "nitrate, as NO₃⁻", "note": "[Zn(H₂O)₆]²⁺ + NO₃⁻ ⇌ [Zn(NO₃)(H₂O)₅]⁺ + H₂O.", "ωB97M-V": 0.4, "PBE0-D3(BJ)": 1.1, "r²SCAN-D4": 0.8, "CCSD(T)": 1.0}, {"member": "nitrite, as NO₂⁻", "note": "[Zn(H₂O)₆]²⁺ + NO₂⁻ ⇌ [Zn(NO₂)(H₂O)₄]⁺ + 2 H₂O.", "ωB97M-V": 3.9, "PBE0-D3(BJ)": 4.7, "r²SCAN-D4": 4.1, "CCSD(T)": 5.0}, {"member": "peroxide, as HO₂⁻", "note": "[Zn(H₂O)₆]²⁺ + HO₂⁻ ⇌ [Zn(HO₂)(H₂O)₅]⁺ + H₂O.", "ωB97M-V": 4.2, "PBE0-D3(BJ)": 4.7, "r²SCAN-D4": 4.0, "CCSD(T)": 5.2}, {"member": "phenolate, as C₆H₅O⁻", "note": "[Zn(H₂O)₆]²⁺ + C₆H₅O⁻ ⇌ [Zn(C₆H₅O)(H₂O)₅]⁺ + H₂O.", "ωB97M-V": 3.5, "PBE0-D3(BJ)": 3.5, "r²SCAN-D4": 2.5, "CCSD(T)": 3.7}, {"member": "phosphate, as H₂PO₄⁻", "note": "[Zn(H₂O)₆]²⁺ + H₂PO₄⁻ ⇌ [Zn(H₂PO₄)(H₂O)₅]⁺ + H₂O.", "ωB97M-V": 0.8, "PBE0-D3(BJ)": 1.6, "r²SCAN-D4": 0.5, "CCSD(T)": 0.9}, {"member": "picolinate, as C₆H₄NO₂⁻", "note": "[Zn(H₂O)₆]²⁺ + C₆H₄NO₂⁻ ⇌ [Zn(C₆H₄NO₂)(H₂O)₄]⁺ + 2 H₂O.", "ωB97M-V": 7.5, "PBE0-D3(BJ)": 8.5, "r²SCAN-D4": 7.4, "CCSD(T)": 8.5}, {"member": "pyrazole, as C₃H₃N₂⁻", "note": "[Zn(H₂O)₆]²⁺ + C₃H₃N₂⁻ ⇌ [Zn(C₃H₄N₂)(OH)(H₂O)₃]⁺ + 2 H₂O.", "ωB97M-V": 8.8, "PBE0-D3(BJ)": 10.2, "r²SCAN-D4": 8.8, "CCSD(T)": 9.9}, {"member": "silicate, as H₃SiO₄⁻", "note": "[Zn(H₂O)₆]²⁺ + H₃SiO₄⁻ ⇌ [Zn(H₃SiO₄)(H₂O)₅]⁺ + H₂O.", "ωB97M-V": 3.3, "PBE0-D3(BJ)": 3.2, "r²SCAN-D4": 3.1, "CCSD(T)": 3.5}, {"member": "succinimidate, as C₄H₄NO₂⁻", "note": "[Zn(H₂O)₆]²⁺ + C₄H₄NO₂⁻ ⇌ [Zn(C₄H₄NO₂)(H₂O)₅]⁺ + H₂O. Its record lists a doubt.", "ωB97M-V": 4.7, "PBE0-D3(BJ)": 5.6, "r²SCAN-D4": 4.9, "CCSD(T)": 4.5}, {"member": "sulfamate, as H₂NSO₃⁻", "note": "[Zn(H₂O)₆]²⁺ + H₂NSO₃⁻ ⇌ [Zn(H₂NSO₃)(H₂O)₅]⁺ + H₂O. Its record lists a doubt.", "ωB97M-V": 1.7, "PBE0-D3(BJ)": 2.7, "r²SCAN-D4": 1.5, "CCSD(T)": 1.9}, {"member": "sulfide, as HS⁻", "note": "[Zn(H₂O)₆]²⁺ + HS⁻ ⇌ [Zn(HS)(H₂O)₄]⁺ + 2 H₂O.", "ωB97M-V": 5.9, "PBE0-D3(BJ)": 7.6, "r²SCAN-D4": 5.8, "CCSD(T)": 8.1}, {"member": "tetrazolate, as CHN₄⁻", "note": "[Zn(H₂O)₆]²⁺ + CHN₄⁻ ⇌ [Zn(CHN₄)(H₂O)₅]⁺ + H₂O.", "ωB97M-V": 5.1, "PBE0-D3(BJ)": 4.9, "r²SCAN-D4": 4.9, "CCSD(T)": 5.0}, {"member": "thiocyanate, as NCS⁻", "note": "[Zn(H₂O)₆]²⁺ + NCS⁻ ⇌ [Zn(NCS)(H₂O)₅]⁺ + H₂O.", "ωB97M-V": 3.3, "PBE0-D3(BJ)": 3.7, "r²SCAN-D4": 3.1, "CCSD(T)": 3.0}, {"member": "β-alaninate, as C₃H₆NO₂⁻", "note": "[Zn(H₂O)₆]²⁺ + C₃H₆NO₂⁻ ⇌ [Zn(C₃H₆NO₂)(H₂O)₄]⁺ + 2 H₂O.", "ωB97M-V": 5.9, "PBE0-D3(BJ)": 7.0, "r²SCAN-D4": 5.4, "CCSD(T)": 6.9}], "agreement": {"margin": 0.5, "all methods": {"on_each_member's_sign": {"agree": 39, "disagree": 0, "too_close_to_tell": 5}, "on_each_pair's_order": {"agree": 792, "disagree": 14, "too_close_to_tell": 140}}, "PBE0-D3(BJ) against ωB97M-V": {"on_each_member's_sign": {"agree": 40, "disagree": 0, "too_close_to_tell": 4}, "on_each_pair's_order": {"agree": 830, "disagree": 7, "too_close_to_tell": 109}, "mean_difference": 0.755, "mean_absolute_difference_as_percent_of_the_mean_size": 16.7, "mean_absolute_difference_in_changes_between_members_as_percent_of_their_mean_size": 24.3}, "r²SCAN-D4 against ωB97M-V": {"on_each_member's_sign": {"agree": 39, "disagree": 0, "too_close_to_tell": 5}, "on_each_pair's_order": {"agree": 839, "disagree": 0, "too_close_to_tell": 107}, "mean_difference": -0.0864, "mean_absolute_difference_as_percent_of_the_mean_size": 6.0, "mean_absolute_difference_in_changes_between_members_as_percent_of_their_mean_size": 12.4}, "CCSD(T) against ωB97M-V": {"on_each_member's_sign": {"agree": 33, "disagree": 0, "too_close_to_tell": 4}, "on_each_pair's_order": {"agree": 574, "disagree": 2, "too_close_to_tell": 90}, "mean_difference": 0.632, "mean_absolute_difference_as_percent_of_the_mean_size": 15.6, "mean_absolute_difference_in_changes_between_members_as_percent_of_their_mean_size": 23.0}}}, {"quantity": "log₁₀ K of binding, with no outer waters", "methods_and_checks": ["Single points in def2-TZVPD and SMD water, with any CCSD(T) in a local approximation (DLPNO) and near its basis limit, on B3LYP-D4's structures and vibrations of the lowest forms that a learned potential proposed, at 25 °C. Each species' form was chosen by ωB97M-V, allowing for outer waters, and so needn't be its lowest without them, or in another method. Against 553 binding constants that were measured, or follow from measured constants, ωB97M-V's values with no outer waters were 9.3 powers of ten off on average (185% of their mean size), with a mean error of +9.3. Between like-charged cases that differ only in the ion or the ligand, the 2741 changes were off by 121% of their measured mean size, and 93% of the 1754 of a power of ten or more had the right sign. Within one oxidation state, the 2708 changes were off by 120% of their measured mean size, and 93% of the 1736 of a power of ten or more had the right sign. The check of ωB97M-V, whose marks were 2 powers of ten, 50% and 85%, was missed."]}, {"quantity": "the product's shortest bond from the centre to that ligand, in Å", "methods_and_checks": ["B3LYP-D4 in C-PCM water, with no outer waters. Each species' form was chosen by ωB97M-V, allowing for outer waters, and so needn't be its lowest without them, or in another method."], "members": [{"member": "1,2,3-triazole, as C₂H₂N₃⁻", "note": "In [Zn(C₂H₂N₃)(H₂O)₅]⁺.", "B3LYP-D4": 2.046}, {"member": "1,2,4-triazole, as C₂H₂N₃⁻", "note": "In [Zn(C₂H₂N₃)(H₂O)₅]⁺.", "B3LYP-D4": 2.038}, {"member": "3-amino-1,2,4-triazole, as C₂H₃N₄⁻", "note": "In [Zn(C₂H₃N₄)(H₂O)₅]⁺.", "B3LYP-D4": 2.047}, {"member": "5-aminotetrazolate, as CH₂N₅⁻", "note": "In [Zn(CH₂N₅)(H₂O)₅]⁺.", "B3LYP-D4": 2.068}, {"member": "L-alaninate, as C₃H₆NO₂⁻", "note": "In [Zn(C₃H₆NO₂)(H₂O)₄]⁺.", "B3LYP-D4": 2.067}, {"member": "L-histidinate, as C₆H₈N₃O₂⁻", "note": "In [Zn(C₆H₈N₃O₂)(H₂O)₃]⁺.", "B3LYP-D4": 2.095}, {"member": "L-lactate, as C₃H₅O₃⁻", "note": "In [Zn(C₃H₅O₃)(H₂O)₅]⁺.", "B3LYP-D4": 2.057}, {"member": "L-methioninate, as C₅H₁₀NO₂S⁻", "note": "In [Zn(C₅H₁₀NO₂S)(H₂O)₃]⁺.", "B3LYP-D4": 2.097}, {"member": "L-prolinate, as C₅H₈NO₂⁻", "note": "In [Zn(C₅H₈NO₂)(H₂O)₄]⁺.", "B3LYP-D4": 2.058}, {"member": "L-serinate, as C₃H₆NO₃⁻", "note": "In [Zn(C₃H₆NO₃)(H₂O)₄]⁺.", "B3LYP-D4": 2.07}, {"member": "acetate, as C₂H₃O₂⁻", "note": "In [Zn(C₂H₃O₂)(H₂O)₅]⁺.", "B3LYP-D4": 2.045}, {"member": "acetohydroxamate, as C₂H₄NO₂⁻", "note": "In [Zn(C₂H₄NO₂)(H₂O)₄]⁺.", "B3LYP-D4": 2.039}, {"member": "acetylacetonate, as C₅H₇O₂⁻", "note": "In [Zn(C₅H₇O₂)(H₂O)₄]⁺.", "B3LYP-D4": 2.027}, {"member": "benzimidazole, as C₇H₅N₂⁻", "note": "In [Zn(C₇H₆N₂)(OH)(H₂O)₂]⁺.", "B3LYP-D4": 1.99}, {"member": "benzoate, as C₇H₅O₂⁻", "note": "In [Zn(C₇H₅O₂)(H₂O)₅]⁺.", "B3LYP-D4": 2.044}, {"member": "benzotriazole, as C₆H₄N₃⁻", "note": "In [Zn(C₆H₄N₃)(H₂O)₅]⁺.", "B3LYP-D4": 2.065}, {"member": "bicinate, as C₆H₁₂NO₄⁻", "note": "In [Zn(C₆H₁₂NO₄)(H₂O)₂]⁺.", "B3LYP-D4": 2.047}, {"member": "bromide, as Br⁻", "note": "In [ZnBr(H₂O)₅]⁺.", "B3LYP-D4": 2.487}, {"member": "chloride, as Cl⁻", "note": "In [ZnCl(H₂O)₅]⁺.", "B3LYP-D4": 2.331}, {"member": "cyanide, as CN⁻", "note": "In [Zn(CN)(H₂O)₅]⁺.", "B3LYP-D4": 2.051}, {"member": "fluoride, as F⁻", "note": "In [ZnF(H₂O)₅]⁺.", "B3LYP-D4": 1.933}, {"member": "formate, as CHO₂⁻", "note": "In [Zn(CHO₂)(H₂O)₅]⁺.", "B3LYP-D4": 2.06}, {"member": "glycinate, as C₂H₄NO₂⁻", "note": "In [Zn(C₂H₄NO₂)(H₂O)₄]⁺.", "B3LYP-D4": 2.072}, {"member": "glycolate, as C₂H₃O₃⁻", "note": "In [Zn(C₂H₃O₃)(H₂O)₄]⁺.", "B3LYP-D4": 2.035}, {"member": "hypophosphite, as H₂PO₂⁻", "note": "In [Zn(H₂PO₂)(H₂O)₅]⁺.", "B3LYP-D4": 2.039}, {"member": "imidazole, as C₃H₃N₂⁻", "note": "In [Zn(C₃H₄N₂)(OH)(H₂O)₃]⁺.", "B3LYP-D4": 2.014}, {"member": "iodide, as I⁻", "note": "In [ZnI(H₂O)₅]⁺.", "B3LYP-D4": 2.703}, {"member": "maltolate, as C₆H₅O₃⁻", "note": "In [Zn(C₆H₅O₃)(H₂O)₄]⁺.", "B3LYP-D4": 2.029}, {"member": "methanesulfonate, as CH₃O₃S⁻", "note": "In [Zn(CH₃O₃S)(H₂O)₅]⁺.", "B3LYP-D4": 2.12}, {"member": "methanethiolate, as CH₃S⁻", "note": "In [Zn(CH₃S)(H₂O)₄]⁺.", "B3LYP-D4": 2.265}, {"member": "nitrate, as NO₃⁻", "note": "In [Zn(NO₃)(H₂O)₅]⁺.", "B3LYP-D4": 2.159}, {"member": "nitrite, as NO₂⁻", "note": "In [Zn(NO₂)(H₂O)₄]⁺.", "B3LYP-D4": 2.19}, {"member": "peroxide, as HO₂⁻", "note": "In [Zn(HO₂)(H₂O)₅]⁺.", "B3LYP-D4": 2.01}, {"member": "phenolate, as C₆H₅O⁻", "note": "In [Zn(C₆H₅O)(H₂O)₅]⁺.", "B3LYP-D4": 1.983}, {"member": "phosphate, as H₂PO₄⁻", "note": "In [Zn(H₂PO₄)(H₂O)₅]⁺.", "B3LYP-D4": 2.057}, {"member": "picolinate, as C₆H₄NO₂⁻", "note": "In [Zn(C₆H₄NO₂)(H₂O)₄]⁺.", "B3LYP-D4": 2.076}, {"member": "pyrazole, as C₃H₃N₂⁻", "note": "In [Zn(C₃H₄N₂)(OH)(H₂O)₃]⁺.", "B3LYP-D4": 2.027}, {"member": "silicate, as H₃SiO₄⁻", "note": "In [Zn(H₃SiO₄)(H₂O)₅]⁺.", "B3LYP-D4": 1.988}, {"member": "succinimidate, as C₄H₄NO₂⁻", "note": "In [Zn(C₄H₄NO₂)(H₂O)₅]⁺.", "B3LYP-D4": 2.094}, {"member": "sulfamate, as H₂NSO₃⁻", "note": "In [Zn(H₂NSO₃)(H₂O)₅]⁺.", "B3LYP-D4": 2.209}, {"member": "sulfide, as HS⁻", "note": "In [Zn(HS)(H₂O)₄]⁺.", "B3LYP-D4": 2.279}, {"member": "tetrazolate, as CHN₄⁻", "note": "In [Zn(CHN₄)(H₂O)₅]⁺.", "B3LYP-D4": 2.064}, {"member": "thiocyanate, as NCS⁻", "note": "In [Zn(NCS)(H₂O)₅]⁺.", "B3LYP-D4": 2.001}, {"member": "β-alaninate, as C₃H₆NO₂⁻", "note": "In [Zn(C₃H₆NO₂)(H₂O)₄]⁺.", "B3LYP-D4": 2.046}]}]}